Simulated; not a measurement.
{"formula": "ThTi2O6", "space_group": "C2/c", "property": "elastic stiffness", "method": {"name": "r²SCAN, from the stresses under strains of about 1% with the atoms relaxed, at 0 K", "program": "dft", "known_error": "In our tests of r²SCAN on semiconductors and insulators without moments, the bulk modulus was typically 6% from the measured one (167 crystals), and the shear modulus 4%, mostly too high (57)."}, "notes": ["The constants are the independent ones, in Voigt's notation, with x along a and y in the plane of a and b.", "The first three moduli are a polycrystal's, as Hill's means of Reuss's and Voigt's bounds, and they give the sound speeds and the Debye temperature. The hydrostatic bulk modulus is a single crystal's, in the limit of zero pressure. The minimum conductivity is Cahill's estimate of what vibrations alone would carry in the same solid fully disordered, at high temperature, and isn't the crystal's.", "An elastically stable crystal can still have unstable vibrations.", "The values leave out spin–orbit coupling.", "The remaining notes are on the crystal's structure and ground state.", "In a wide-gap oxide of Ti, V, Nb, Ta, Mo or W, the gap in r²SCAN is typically 0 to 15% below the measured edge of absorption, by our tests."], "structure": {"cell": {"a": 10.824, "b": 8.594, "c": 5.199, "beta": 115.1}, "sites": [["Th", "4e", 0, 0.1904, 0.25], ["Ti", "8f", 0.2308, 0.4182, 0.9409], ["O", "8f", 0.1369, 0.0413, 0.6524], ["O", "8f", 0.1406, 0.2577, 0.0317], ["O", "8f", 0.1395, 0.411, 0.5326]], "relaxed_in": "r²SCAN", "starting_structure": "a measured one from the Crystallography Open Database"}, "values": {"bulk_modulus_GPa": 175, "shear_modulus_GPa": 73.3, "young_modulus_GPa": 193, "poisson_ratio": 0.32, "elastically_stable": true, "elastic_constants_GPa": {"C11": 259, "C12": 107, "C13": 139, "C22": 275, "C23": 161, "C33": 291, "C44": 95.5, "C55": 90.5, "C66": 56.2, "C15": -38.6, "C25": -13.6, "C35": -42.9, "C46": -4.8}, "density_g_per_cm3": 6.43, "hydrostatic_bulk_modulus_GPa": 168, "bulk_modulus_bounds_GPa": [168, 182], "shear_modulus_bounds_GPa": [70.3, 76.2], "universal_anisotropy_index": 0.5, "bulk_over_shear_modulus": 2.39, "young_moduli_along_x_y_z_GPa": [183, 179, 163], "linear_compressibilities_along_x_y_z_per_TPa": [2.61, 1.87, 1.46], "longitudinal_sound_speed_km_per_s": 6.52, "transverse_sound_speed_km_per_s": 3.38, "mean_sound_speed_km_per_s": 3.78, "debye_temperature_K": 489, "minimum_lattice_thermal_conductivity_W_per_m_K": 1.4}, "measured": ["Measured: density 6.462 g/cm³ (α, synthetic, flux method, X-ray diffraction).", "Measured: density 6.462 g/cm³ (α, single crystal, from lattice constants, X-ray)."], "ground_state": {"method": "r²SCAN", "program": "dft", "energy_above_hull_meV_per_atom": 2, "magnetic_order": "none"}, "run_times": {"this_property": ["r²SCAN relaxation in a fixed cell for the elastic constants, 9 runs (18 atoms, 96 k-points): from 13 s (4 steps) to 30 s (6 steps) on 16 vCPUs (AMD EPYC), summing to 3.2 min."]}}